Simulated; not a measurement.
{"formula": "Hf2ON2", "space_group": "P2_1/m", "property": "refractive index and optical absorption", "method": {"name": "r²SCAN by independent particles, moved to HSE06's gap, without excitons, local fields, phonons or spin–orbit coupling", "program": "dft", "known_error": "In our tests on 54 crystals with direct gaps over 1.2 eV, it missed the refractive index measured below the gap by 3% on average, while Abbe numbers were about a quarter too high, and absorption near the edge was often only half the measured."}, "notes": ["The onsets share the error of HSE06's gap. In our tests on 150 semiconductors to which it gave 1 to 4 eV, HSE06 missed the measured gap by 0.3 eV on average, and was up to about 1 eV too narrow in ionic ones.", "Coordinates of k are in the reciprocal axes of the conventional cell.", "The remaining notes are on the crystal's structure and ground state.", "The gap in r²SCAN is typically 20 to 30% too narrow, by our tests."], "caution": "Some of these results are doubtful; see the notes after them.", "values": {"refractive_index_at_long_wavelengths": 2.6, "electronic_permittivity": 6.76, "refractive_index_at_589_nm": 2.76, "refractive_index_at_589_nm_by_polarisation": {"perpendicular to the ab plane": 2.49, "along b": 2.8, "along a": 2.96}, "birefringence_at_long_wavelengths": 0.33, "birefringence_at_589_nm": 0.467, "abbe_number": null, "onset_of_direct_absorption_at_1_per_μm_eV": 2.83, "onset_above_band_gap_eV": 0.55, "onset_of_direct_absorption_at_10_per_μm_eV": 3.04, "direct_absorption_at_589_nm_per_μm": 0, "efficiency_of_an_ideal_solar_cell_0.5_μm_thick_by_direct_absorption_percent": 5.1}, "structure": {"cell": {"a": 4.255, "b": 3.427, "c": 8.664, "beta": 100.37}, "sites": [["Hf", "2e", 0.122, 0.25, 0.1706], ["Hf", "2e", 0.2896, 0.25, 0.6067], ["O", "2e", 0.8151, 0.25, 0.9378], ["N", "2e", 0.6679, 0.25, 0.2508], ["N", "2e", 0.7846, 0.25, 0.5963]], "relaxed_in": "r²SCAN", "starting_structure": "a calculated one from the Materials Project"}, "ground_state": {"method": "r²SCAN", "program": "dft", "energy_above_hull_meV_per_atom": 105, "magnetic_order": "none"}, "notes_on_the_results": {"notes": ["Every transition is moved up by 0.63 eV, which makes the least direct gap 2.83 eV, as in HSE06. The band gap in HSE06 is 2.28 eV, and without phonons nothing is absorbed between the two.", "The transition across r²SCAN's least direct gap, at a point near k = (0, 0.31, 0), is allowed: its Kane energy 2|p|²/m is 1.73 eV, as a mean over polarisations.", "Some polarisation reaches 1 per μm at 2.83 eV, and at 3.20 eV all of them do, a spread of 0.36 eV. The first polarisation lies perpendicular to the bc plane and the last along b, 90° apart.", "Up to 10 eV, the mean ε₂, smoothed by 0.1 eV, has peaks of 8.3 at 5.6 eV and 7.5 at 7.6 eV.", "The mean index rises by 0.1643 from 656 to 486 nm, for an Abbe number of 10.7, which doesn't count, since with phonons the crystal would absorb some of that light across its indirect gap.", "Sunlight (AM1.5G) offers 9.3 mA/cm² above the band gap of 2.28 eV, of which a film 500 nm thick on a mirror, with no reflection at its front, absorbs 2.8 by direct transitions. With only the radiative loss of a perfect absorber with that gap, a film's efficiency would be 5.1%. With so indirect a gap a real film also absorbs with a phonon's help, as silicon does, and could be far more efficient.", "The remaining notes are on the crystal's structure and ground state.", "The crystal lies 105 meV per atom above another structure of this formula, one from the Materials Project in space group P1."]}, "run_times": {"this_property": ["HSE06 single point with band energies (10 atoms, 80 k-points, bands at 6 k-points): 16 s on 16 vCPUs (AMD EPYC).", "r²SCAN single point with independent-particle optics (10 atoms, 144 k-points, 72-point k-mesh for the optics, 117 bands, k·p interpolation between the k-points): 2.3 min on 4 vCPUs (Intel Xeon).", "r²SCAN single point with independent-particle optics (10 atoms, 144 k-points, 1 k-point for the optics, 35 empty bands): 34 s on 4 vCPUs (Intel Xeon).", "Together these used 16 vCPU-minutes."]}}